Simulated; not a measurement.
{"formula": "Cu3Cr4(PO4)6", "space_group": "P-1", "property": "surface energy and band edges", "of": {"face": "(0 1 -1)", "terminations": ["O, with half a plane of O at 0.21 Å, Cu at 0.33 Å and PO2 at 1.06 Å beneath it as cut", "O, with half a plane of O at 0.21 Å, Cu at 0.32 Å and PO2 at 1.06 Å beneath it as cut"]}, "method": {"name": "r²SCAN+U (U = 1 eV on Cr) on a slab, with HSE06 for the band edges that are marked so", "program": "dft", "known_error": "Magnets with a gap are untested, and on ten faces of other crystals ionisation energies were on average 0.8 eV too low in r²SCAN and 0.4 eV off in HSE06, and up to 1.7 and 1.1 too low. No slab in those tests had a U."}, "notes": ["The slab was started in the crystal's magnetic order, and no other was tried at the face.", "The band edges are the crystal's own, and leave out the face's states in the gap, which either side may hold.", "The moments are sizes, for each element's outermost atoms, however deep those lie. Each is within a sphere whose radius is about 0.4 of its atom's shortest bond, so a change in that bond at the face changes the value by that alone.", "The cut isn't flat, but goes round some atoms.", "The cut breaks 10.2 Cr–O (2.00 to 2.05 Å) and 6.8 Cu–O (2.08 to 2.17 Å) bonds per nm², for the two new faces together.", "The slab's two sides differ, so its energy and stress are their means, and any pair of numbers is in the order of the terminations.", "With a U, the d or f electrons at a face may have several states, and no other was sought.", "The slab is bare and stoichiometric. A learned potential (PET-OMat) chose its cut and starting positions, from which r²SCAN+U relaxed it, with its middle held. A reconstruction may have been missed.", "The remaining notes are on the crystal's structure and ground state.", "r²SCAN binds monovalent Cu in oxides too weakly against divalent Cu and the metal, by about 0.1 eV for each Cu atom in our test against measurement. So it makes Cu₂O unstable against CuO and Cu, though the real one is stable.", "r²SCAN+U can choose the wrong magnetic order, or give one to a crystal that really has none."], "caution": "Some of these results are doubtful; see the notes after them.", "values": {"mean_surface_energy_J_per_m2": 1.03, "ionisation_energy_eV": [6.82, 6.85], "electron_affinity_eV": [5.79, 5.83], "ionisation_energy_hse06_eV": [7.73, 7.73], "electron_affinity_hse06_eV": [4.48, 4.48], "filled_surface_states_above_valence_top_eV": 0.15, "mean_tensile_surface_stress_averaged_over_directions_N_per_m": 1.8, "outer_atoms_move_out_from_slab_middle_A": [{"O": 0.04}, {"O": 0.05}], "moment_within_spheres_of_topmost_atoms_μB": [{"Cu": 0.62, "Cr": 2.28}, {"Cu": 0.61, "Cr": 2.28}], "their_moment_within_spheres_in_the_crystal_μB": [{"Cu": 0.7, "Cr": 2.34}, {"Cu": 0.7, "Cr": 2.34}]}, "structure": {"cell": {"a": 6.23, "b": 7.824, "c": 9.296, "alpha": 106.66, "beta": 107.17, "gamma": 100.71}, "sites": [["Cu", "1a", 0, 0, 0], ["Cu", "2i", 0.288, 0.8182, 0.3008], ["Cr", "2i", 0.0476, 0.7098, 0.5205], ["Cr", "2i", 0.3811, 0.4582, 0.1087], ["P", "2i", 0.097, 0.6047, 0.8371], ["P", "2i", 0.2234, 0.145, 0.7636], ["P", "2i", 0.3994, 0.2377, 0.3694], ["O", "2i", 0.0086, 0.1872, 0.6563], ["O", "2i", 0.078, 0.5537, 0.6582], ["O", "2i", 0.1167, 0.5246, 0.1566], ["O", "2i", 0.1249, 0.8061, 0.9195], ["O", "2i", 0.2042, 0.9424, 0.6981], ["O", "2i", 0.2227, 0.202, 0.9378], ["O", "2i", 0.2497, 0.292, 0.4662], ["O", "2i", 0.287, 0.0347, 0.245], ["O", "2i", 0.3165, 0.5492, 0.922], ["O", "2i", 0.36, 0.739, 0.5014], ["O", "2i", 0.442, 0.3626, 0.2763], ["O", "2i", 0.4545, 0.262, 0.7622]], "relaxed_in": "r²SCAN+U (U = 1 eV on Cr)", "starting_structure": "a calculated one from the Open Quantum Materials Database", "slab": {"atoms": 222, "thickness_A": 20.3, "surface_cell": {"a": 10.29, "b": 12.46, "gamma": 114.1}}}, "ground_state": {"method": "r²SCAN+U", "program": "dft", "energy_above_hull_meV_per_atom": 4, "magnetic_order": "antiferromagnetic"}, "notes_on_the_results": {"notes": ["Another cut of this face, which the learned potential puts about as low or lower, wasn't calculated to the end or failed a check.", "The remaining notes are on the crystal's structure and ground state.", "The crystal has moments on Cu, which has no U, and in our tests on such compounds the gap in r²SCAN+U was typically a third of HSE06's."]}, "run_times": {"this_property": ["The learned potential PET-OMat, first guess at the structure, which DFT may not use (74 atoms): 32 s on 4 vCPUs (AMD EPYC).", "The learned potential PET-OMat, screening and relaxations of candidate slabs, 6 runs: from 9 s (at most 96 atoms) to 17 min (at most 200 atoms, 9 faces) on 16 vCPUs, summing to 33 min.", "r²SCAN+U single point, 19 runs (spin-polarised): from 25 s (74 atoms, 16 k-points) to 15 min (222 atoms, 12 k-points, cell with vacuum) on 16 vCPUs, summing to 86 min.", "r²SCAN+U single point, 2 runs (spin-polarised): 19 min (74 atoms, 300 k-points) and 22 min (222 atoms, 30 k-points, cell with vacuum) on 32 vCPUs (Intel Xeon).", "r²SCAN+U relaxation in a fixed cell, 5 runs (spin-polarised, cell with vacuum): from 3.4 min (148 atoms, 4 k-points, 6 steps) to 14 min (222 atoms, 6 k-points, 7 steps) on 16 vCPUs (AMD EPYC), summing to 38 min.", "r²SCAN+U relaxation in a fixed cell (222 atoms, 9 k-points, spin-polarised, cell with vacuum, 6 steps): 11 min on 32 vCPUs (AMD EPYC).", "r²SCAN+U single point with band energies, 4 runs (spin-polarised): from 31 s (74 atoms, 12 k-points, bands at 1 k-point) to 20 min (222 atoms, 9 k-points, bands at 14 k-points, cell with vacuum) on 16 vCPUs (AMD EPYC), summing to 55 min.", "HSE06 single point (74 atoms, 8 k-points, spin-polarised): 79 s on 32 vCPUs (AMD EPYC).", "HSE06 single point, 3 runs (148 atoms, 4 k-points, spin-polarised, cell with vacuum): 16 min each on 16 vCPUs (AMD EPYC), summing to 47 min.", "Together these used 98 vCPU-hours.", "These runs were for 4 cuts of its faces together."]}}